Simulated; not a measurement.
{"fragment": "CH3C(CH2)CH2", "formula": "C4H7", "face": "Mo(321)", "about": "Part of a network of reactions for the thermal atomic layer deposition of Mo on itself. The slab was cut from the crystal at rev-vdW-DF2's lattice (a = 3.149 Å), and is 8.2 Å thick, with its lowest 45% of atoms held. It has narrow (110) terraces, between close-packed steps. In rev-vdW-DF2's tests of this slab with Cl, CO and an adatom, a finer k-mesh than the energies' moved an energy of adsorption by up to 0.02 eV (0.9%), a wider cell (where the site was the same) by 0.010 eV (0.5%), and more held layers by 0.007 eV (0.4%), where the percentages are of those energies' mean size.", "method": "Plane-wave PAW DFT. rev-vdW-DF2 made the structures and vibrations, from starts that learned potentials proposed, and r²SCAN+rVV10, optB88-vdW and RPBE are single points on those structures. optB88-vdW is close kin to rev-vdW-DF2, so their agreement shows little, and RPBE has no dispersion, so it binds large fragments too weakly. A star marks what is adsorbed. Each fragment is alone in its cell on a clean face, where a film that grows is crowded and rough. Energies are electronic, with no zero-point energy unless they say so. The slab is Mo66, with its lowest 30 atoms held, in a cell of 1.11 nm² by 25 Å, with a dipole correction. Its k-mesh is 2×2 shifted for structures and 3×3 for energies, which are extrapolated from a Gaussian smearing of 0.2 eV. Each energy had a search for lower electronic states. rev-vdW-DF2's also tested for a magnet, and the other methods have spin only where it found one. Free molecules and solids were relaxed in rev-vdW-DF2 too, in cells and meshes of their own, and each method has one cutoff for them and the slab. Atoms count as bonded within 1.22 times the sum of their covalent radii plus 0.1 Å, and hollows of different stacking aren't told apart. Wavenumbers are with the slab held still, so by the reduced mass the stretch of a bond to one of its atoms is too low, by up to about half where that atom is much the lighter.", "search": "The learned potential PET-MAD relaxed 112 starts, which were made by docking it at random sites. It then tried 64 changes to the lowest. Another learned potential relaxed 144 more starts. DFT relaxed 5 of the proposed structures.", "known_errors": ["Against 9 binding energies of H, O and small molecules on Ru, Rh and Ir, derived from measurements, the mean absolute error was 0.33 eV (29% of the mean size) in rev-vdW-DF2, 0.49 (43%) in r²SCAN+rVV10, 0.33 (29%) in optB88-vdW and 0.29 (25%) in RPBE. In rev-vdW-DF2, all of them were too strong. RPBE's error is mostly that of NH₃ and two alkanes, which it binds too weakly or not at all. In rev-vdW-DF2, 7 differences between them of over 0.2 eV (0.61 on average) were 25% off, and 100% had the right sign. So rev-vdW-DF2 missed our pass mark (0.2 eV and 25%, with differences under 50% off and 85% right in sign). Trends between faces are barely tested. No measured case had a halogen, a precursor or a large ligand, or was on Mo or a compound.", "A random 75 early fragments were searched again, about three times as hard and from another seed. In rev-vdW-DF2 that found a state over 0.1 eV lower (3% of a mean formation energy) in 6 of them, by at most 0.8 eV. The larger ones among them had had about 50 to 65 starts on PET-MAD, where later ones have 112."], "formation_energy_eV": {"reaction": "4 CH4(g) → CH3C(CH2)CH2* + 4.5 H2(g)", "rev-vdW-DF2": 1.47, "r²SCAN+rVV10": 1.61, "optB88-vdW": 1.49, "RPBE": 2.81, "range": "1.34 eV, 73% of their mean size (0.14 eV without RPBE)", "signs": "agree"}, "in_rev-vdW-DF2": {"bonded": "C to 2 Mo (×2); C to 1 Mo", "bonds_to_the_slab_Å": {"C1–Mo(s)": [2.3, 2.48], "C4–Mo(s)": [2.22], "C5–Mo(s)": [2.33, 2.5]}, "own_bonds_Å": {"C1–C4": 1.45, "C4–C5": 1.45, "C4–C8": 1.5}, "bader_charge_e": -0.66, "bader_charges_e": {"C1": -0.34, "C4": -0.11, "C5": -0.34, "C8": 0.03}, "work_function_eV": {"clean": 4.45, "with_it": 4.0}, "d_band_centre_of_the_bonded_atoms_when_clean_eV": -0.15, "largest_move_of_a_slab_atom_Å": 0.12, "wavenumbers_cm-1": "63 84 137 174 223 295 363 393 399 494 641 671 773 834 903 954 988 1002 1008 1280 1288 1352 1380 1391 1418 1428 2864 2880 2897 2955 2993 3000 3011", "poses_and_their_eV_above_it_on_the_structures_mesh": [["C to 2 Mo (×2); C to 1 Mo", 0.0], ["C to 2 Mo; H to 1 Mo (×2); C to 1 Mo; C to 3 Mo", 0.09], ["C to 3 Mo; H to 1 Mo (×2); C to 1 Mo; C to 2 Mo", 0.43]], "structure_Å": "C1 0.00 0.00 2.05; H2 0.76 0.76 2.29; H3 0.29 -1.02 2.39; C4 -1.39 0.34 2.29; C5 -1.83 1.71 2.08; H6 -1.12 2.52 2.32; H7 -2.86 1.91 2.42; C8 -2.37 -0.71 2.75; H9 -2.10 -1.71 2.38; H10 -3.39 -0.48 2.42; H11 -2.37 -0.75 3.86; Mo(s) -1.05 0.71 0.12; Mo(s) 0.93 -1.15 0.06; Mo(s) -3.01 2.60 0.06"}, "run_times": ["a search for a fragment's poses with the learned potential PET-MAD (77 atoms): 494 s on 16 vCPUs (Intel Xeon).", "relaxations with a learned potential, and not DFT (77 atoms): 14 s on one shared H100.", "rev-vdW-DF2 relaxation of a slab, 6 runs (66 to 77 atoms): 29 to 234 s each on 16 vCPUs (AMD EPYC).", "rev-vdW-DF2 single point on a slab, with a search for lower electronic states, 3 runs (66 to 77 atoms): 16 to 787 s each on 16 vCPUs (AMD EPYC, Intel Xeon).", "r²SCAN+rVV10 single point on a slab, with a search for lower electronic states, 2 runs (66 to 77 atoms): 117 to 161 s each on 16 vCPUs (AMD EPYC).", "optB88-vdW single point on a slab, with a search for lower electronic states, 2 runs (66 to 77 atoms): 36 to 189 s each on 16 vCPUs (AMD EPYC, Intel Xeon).", "RPBE single point on a slab, with a search for lower electronic states, 2 runs (66 to 77 atoms): 34 to 37 s each on 16 vCPUs (AMD EPYC).", "rev-vdW-DF2 force constants of an adsorbate by finite differences in the DFT code, 2 runs (77 atoms): 528 to 625 s each on 16 vCPUs (AMD EPYC)."]}